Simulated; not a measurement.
{"material": "amorphous Ca₀.₈Zr₀.₂O₁.₂ on GaN", "family": "amorphous insulators on GaN and silicon carbide", "design": {"channel": "GaN", "host": "Ca", "guest": "Zr", "share": 0.2, "nitrogen": 0}, "what": "one cell of amorphous Ca₀.₈Zr₀.₂O₁.₂", "formula": "Ca40Zr10O60", "method": "Quenched from the melt with the learned potential PET-MAD, which also gave the vibrations, and relaxed with its cell in r²SCAN (our DFT code). The gap with vibrations is from one snapshot, so its difference from the gap at rest is noisy. A gap is at Γ. It passes over one filled level for every 20 anions, and up to as many empty ones that are spread over fewer than ten atoms. The optical permittivity is from r²SCAN in VASP.", "check_against_measurements": {"summary": "Barriers for holes were compared with 18 photoemission values from three groups, mostly of simple oxides on GaN. A change of insulator within one group's values was 0.63 eV off, against 1.03 eV for predicting no change, but among the metal oxides alone it was hardly better than predicting no change. Barriers for electrons failed the same check (1.6 eV off, no better than no change), and oxynitrides, the interface's own dipole and the other properties are unchecked.", "properties": {"barrier for holes": {"bar": "missed, with an error in a change of 0.63 eV, where 0.5 was allowed and predicting no change gives 1.03", "least_change_taken_as_resolved": "0.65 eV"}}, "failed": {"barrier for electrons": "an error in a change of 1.63 eV, against a bar of 0.50 and 1.60 for predicting no change"}}, "known_limit": "Against 12 measured cases on GaN and SiC, ten of this method's conduction edges were within about 0.8 eV, as often high as low. MgO's was about 3 eV too low, and that of an oxide of Al and Ti 1.5 eV too high. So a change in the barrier for electrons between insulators was no better than predicting none.", "caveats": ["By our own rule, a cell is partly crystallised if its cations' strongest Bragg peak is over half a perfect crystal's. Glassy ones have 0.15 to 0.4 of it, and some lie between.", "The hybrid's gaps of these glasses can miss those of real films by about 2 eV either way. Silica's is 9.9 eV against a measured 8.9 (Afanas'ev and Stesmans, 2000), and MgO's barriers on GaN are 2.3 eV for holes and 0.1 for electrons, against a measured 1.2 and 2.8 (Supardan and colleagues, 2019)."], "quench_ps": 13.8, "partly_crystallised": false, "density_g_cm3": 3.225, "optical_permittivity_zz": 3.269, "gap_ev": {"r2scan": 3.496, "hse06": 4.454, "dielectric_dependent_pbe0": 5.667, "dielectric_dependent_pbe0_with_vibrations": 5.513}, "cations": {"Ca": {"anions_around": 5.125, "median_bond_angstrom": 2.333}, "Zr": {"anions_around": 5.3, "median_bond_angstrom": 2.067}}, "largest_force_left_ev_angstrom": 0.027, "structure_from_learned_potential": {"lattice_angstrom": [[12.14, 0.0, 0.0], [0.0, 12.14, 0.0], [0.0, 0.0, 12.14]], "sites_fractional": [["Ca", 0.0206, 0.5242, 0.7357], ["O", 0.1502, 0.1475, 0.246], ["Zr", 0.8793, 0.2297, 0.7355], ["Ca", 0.9647, 0.8852, 0.0756], ["Ca", 0.5177, 0.7591, 0.2136], ["Ca", 0.4237, 0.3684, 0.4034], ["O", 0.2412, 0.4171, 0.7739], ["Ca", 0.6418, 0.582, 0.3876], ["Ca", 0.4833, 0.0484, 0.2914], ["O", 0.0967, 0.281, 0.4959], ["Ca", 0.7352, 0.1097, 0.5047], ["O", 0.8645, 0.8898, 0.2366], ["Zr", 0.7487, 0.0143, 0.2433], ["Ca", 0.7898, 0.7191, 0.2009], ["Ca", 0.1838, 0.0435, 0.0961], ["Ca", 0.0981, 0.3177, 0.1935], ["O", 0.5122, 0.506, 0.9905], ["Zr", 0.9108, 0.6566, 0.9338], ["Ca", 0.6858, 0.276, 0.2502], ["O", 0.7855, 0.2437, 0.8639], ["O", 0.5048, 0.0012, 0.9009], ["O", 0.3402, 0.7672, 0.2591], ["O", 0.2736, 0.1666, 0.5676], ["Ca", 0.4326, 0.6617, 0.919], ["O", 0.1345, 0.9236, 0.7214], ["O", 0.7026, 0.9271, 0.7964], ["Ca", 0.3862, 0.9024, 0.0087], ["O", 0.8725, 0.0153, 0.4431], ["O", 0.3824, 0.0535, 0.1272], ["O", 0.8219, 0.6574, 0.3742], ["O", 0.175, 0.6468, 0.7131], ["O", 0.8043, 0.2631, 0.5899], ["O", 0.9986, 0.3374, 0.7401], ["Zr", 0.0975, 0.0403, 0.8383], ["Ca", 0.8298, 0.8373, 0.4298], ["Ca", 0.5377, 0.1422, 0.0382], ["O", 0.2616, 0.777, 0.4915], ["Zr", 0.5519, 0.9654, 0.7388], ["O", 0.5149, 0.2753, 0.1717], ["O", 0.4073, 0.9732, 0.4534], ["Ca", 0.6531, 0.6297, 0.0149], ["O", 0.62, 0.3997, 0.3683], ["Zr", 0.2965, 0.542, 0.6834], ["O", 0.3797, 0.1757, 0.3768], ["Ca", 0.1083, 0.3436, 0.9183], ["Ca", 0.1023, 0.6999, 0.5377], ["Zr", 0.206, 0.1839, 0.411], ["O", 0.9804, 0.3102, 0.0474], ["Ca", 0.3359, 0.2389, 0.1857], ["O", 0.5361, 0.7792, 0.023], ["Ca", 0.9762, 0.5839, 0.3051], ["O", 0.6351, 0.6197, 0.1965], ["O", 0.7111, 0.7875, 0.5719], ["Ca", 0.3576, 0.1258, 0.8538], ["O", 0.3038, 0.5189, 0.5198], ["O", 0.233, 0.9802, 0.9222], ["Ca", 0.8304, 0.8381, 0.7047], ["O", 0.862, 0.1323, 0.2196], ["O", 0.5908, 0.0366, 0.5883], ["O", 0.4043, 0.052, 0.697], ["O", 0.681, 0.5394, 0.5738], ["O", 0.1208, 0.8972, 0.1888], ["O", 0.998, 0.5084, 0.9274], ["Ca", 0.5268, 0.4636, 0.1774], ["O", 0.4347, 0.5865, 0.7491], ["O", 0.899, 0.6723, 0.7705], ["O", 0.6953, 0.0454, 0.0893], ["Zr", 0.4337, 0.1261, 0.544], ["O", 0.9607, 0.0856, 0.7268], ["Ca", 0.6678, 0.9023, 0.9717], ["Ca", 0.0199, 0.9843, 0.5706], ["Ca", 0.1673, 0.274, 0.6672], ["Ca", 0.3077, 0.9033, 0.6197], ["O", 0.2416, 0.324, 0.0479], ["O", 0.0073, 0.0403, 0.9808], ["Ca", 0.2485, 0.9037, 0.352], ["Ca", 0.3721, 0.3912, 0.9337], ["O", 0.16, 0.6275, 0.3399], ["Ca", 0.6491, 0.3676, 0.5501], ["O", 0.779, 0.5206, 0.9406], ["Ca", 0.1927, 0.7275, 0.1447], ["O", 0.653, 0.1156, 0.3403], ["O", 0.4956, 0.276, 0.5553], ["O", 0.7994, 0.7646, 0.0081], ["Ca", 0.9359, 0.3605, 0.4809], ["Ca", 0.1697, 0.7815, 0.8529], ["O", 0.9559, 0.8079, 0.5592], ["Ca", 0.6472, 0.3668, 0.9244], ["O", 0.4857, 0.2582, 0.9062], ["O", 0.1738, 0.1821, 0.827], ["Zr", 0.879, 0.441, 0.0509], ["O", 0.7481, 0.3438, 0.0856], ["O", 0.4768, 0.8316, 0.6876], ["Zr", 0.338, 0.6541, 0.3878], ["O", 0.0383, 0.7522, 0.976], ["Ca", 0.5632, 0.6696, 0.6302], ["O", 0.245, 0.3339, 0.3256], ["O", 0.4947, 0.696, 0.4473], ["O", 0.9076, 0.5866, 0.1283], ["Ca", 0.8564, 0.1699, 0.0356], ["Ca", 0.5611, 0.8695, 0.4797], ["Ca", 0.8368, 0.6319, 0.5661], ["O", 0.6268, 0.8897, 0.295], ["O", 0.2888, 0.7401, 0.9845], ["O", 0.0009, 0.5298, 0.5434], ["Ca", 0.153, 0.4546, 0.4207], ["O", 0.9907, 0.4088, 0.3128], ["O", 0.136, 0.0266, 0.4359], ["O", 0.4111, 0.532, 0.302], ["Ca", 0.003, 0.0315, 0.3011]]}, "structure_after_r2scan": {"lattice_angstrom": [[12.039, 0.028, 0.026], [0.028, 12.454, -0.064], [0.026, -0.064, 11.935]], "sites_fractional": [["Ca", 0.02, 0.5234, 0.7357], ["O", 0.1494, 0.1473, 0.2447], ["Zr", 0.8814, 0.2341, 0.7334], ["Ca", 0.9624, 0.8873, 0.0725], ["Ca", 0.5182, 0.7589, 0.2178], ["Ca", 0.4343, 0.3557, 0.3912], ["O", 0.2424, 0.4212, 0.7742], ["Ca", 0.6397, 0.5806, 0.3866], ["Ca", 0.4854, 0.0458, 0.2895], ["O", 0.099, 0.2844, 0.4942], ["Ca", 0.7357, 0.1139, 0.5065], ["O", 0.8646, 0.8881, 0.2348], ["Zr", 0.7515, 0.0133, 0.2468], ["Ca", 0.7895, 0.72, 0.2008], ["Ca", 0.1832, 0.0425, 0.0952], ["Ca", 0.0985, 0.3137, 0.1926], ["O", 0.5108, 0.5017, 0.9912], ["Zr", 0.913, 0.6519, 0.9408], ["Ca", 0.689, 0.2726, 0.2534], ["O", 0.7862, 0.2451, 0.8641], ["O", 0.506, 0.0003, 0.903], ["O", 0.337, 0.7641, 0.2559], ["O", 0.2762, 0.1696, 0.5697], ["Ca", 0.4235, 0.6554, 0.9312], ["O", 0.1298, 0.9255, 0.72], ["O", 0.7037, 0.925, 0.798], ["Ca", 0.3852, 0.9018, 0.0062], ["O", 0.8669, 0.0115, 0.4397], ["O", 0.383, 0.054, 0.1241], ["O", 0.8195, 0.6596, 0.3755], ["O", 0.1693, 0.6474, 0.7172], ["O", 0.8051, 0.2682, 0.587], ["O", 0.9995, 0.3408, 0.7393], ["Zr", 0.0978, 0.0442, 0.8354], ["Ca", 0.8268, 0.8358, 0.4317], ["Ca", 0.5417, 0.1402, 0.0375], ["O", 0.2603, 0.7782, 0.4909], ["Zr", 0.5535, 0.9658, 0.7378], ["O", 0.5151, 0.2756, 0.1782], ["O", 0.4066, 0.9743, 0.4524], ["Ca", 0.6509, 0.6286, 0.0098], ["O", 0.6266, 0.4002, 0.3685], ["Zr", 0.2938, 0.5479, 0.6873], ["O", 0.3806, 0.171, 0.3744], ["Ca", 0.1087, 0.3454, 0.9173], ["Ca", 0.102, 0.6985, 0.5374], ["Zr", 0.2071, 0.1836, 0.4112], ["O", 0.9796, 0.3104, 0.0458], ["Ca", 0.3363, 0.2342, 0.1816], ["O", 0.5324, 0.7761, 0.0225], ["Ca", 0.9745, 0.5811, 0.3094], ["O", 0.6346, 0.6209, 0.1945], ["O", 0.71, 0.7844, 0.5761], ["Ca", 0.3579, 0.1239, 0.8571], ["O", 0.2981, 0.5307, 0.5222], ["O", 0.2336, 0.9824, 0.9193], ["Ca", 0.8313, 0.8307, 0.7106], ["O", 0.8652, 0.1291, 0.2199], ["O", 0.5934, 0.0368, 0.5872], ["O", 0.4053, 0.0525, 0.6975], ["O", 0.6757, 0.543, 0.5749], ["O", 0.1199, 0.9011, 0.1888], ["O", 0.0, 0.5066, 0.931], ["Ca", 0.5331, 0.4625, 0.1779], ["O", 0.4315, 0.5982, 0.7524], ["O", 0.8989, 0.6669, 0.774], ["O", 0.6968, 0.0432, 0.0901], ["Zr", 0.4363, 0.1249, 0.5432], ["O", 0.9645, 0.0945, 0.7217], ["Ca", 0.6653, 0.8987, 0.975], ["Ca", 0.0163, 0.9816, 0.57], ["Ca", 0.17, 0.2767, 0.6686], ["Ca", 0.3065, 0.9081, 0.617], ["O", 0.2422, 0.3227, 0.047], ["O", 0.0058, 0.0397, 0.9786], ["Ca", 0.2497, 0.9022, 0.3526], ["Ca", 0.3736, 0.3868, 0.9317], ["O", 0.1596, 0.6254, 0.3386], ["Ca", 0.6492, 0.373, 0.5551], ["O", 0.7786, 0.5159, 0.9433], ["Ca", 0.1848, 0.7315, 0.1432], ["O", 0.6526, 0.1153, 0.3407], ["O", 0.5035, 0.2699, 0.5493], ["O", 0.7963, 0.7598, 0.0069], ["Ca", 0.9379, 0.3641, 0.4798], ["Ca", 0.1645, 0.7864, 0.8507], ["O", 0.9553, 0.8075, 0.5602], ["Ca", 0.6494, 0.3649, 0.9277], ["O", 0.4879, 0.2551, 0.9076], ["O", 0.1751, 0.1834, 0.8285], ["Zr", 0.8798, 0.4406, 0.0547], ["O", 0.7482, 0.3446, 0.0902], ["O", 0.4778, 0.8385, 0.6779], ["Zr", 0.3367, 0.6533, 0.3855], ["O", 0.0377, 0.7505, 0.9814], ["Ca", 0.5589, 0.6745, 0.6289], ["O", 0.2487, 0.3291, 0.3244], ["O", 0.4956, 0.7002, 0.4402], ["O", 0.9066, 0.5871, 0.1293], ["Ca", 0.8593, 0.1702, 0.0355], ["Ca", 0.5592, 0.8695, 0.4815], ["Ca", 0.8335, 0.632, 0.5675], ["O", 0.6273, 0.8921, 0.2949], ["O", 0.283, 0.7468, 0.984], ["O", 0.9991, 0.5311, 0.5394], ["Ca", 0.1587, 0.454, 0.4167], ["O", 0.9906, 0.41, 0.3081], ["O", 0.1378, 0.0285, 0.4379], ["O", 0.4134, 0.5288, 0.3057], ["Ca", 0.0055, 0.0293, 0.3004]]}, "run_times": ["r²SCAN and HSE06 on the channel's crystal in our DFT code (4 atoms): 11 s on 16 vCPUs (Intel Xeon).", "melt, quench and vibrations of the glass with PET-MAD, 6 runs (110 atoms): 1,122 to 1,325 s each on 4 vCPUs (Intel Xeon).", "r²SCAN relaxation of the glass in our DFT code, 6 runs (110 atoms): 124 to 864 s each on 16 vCPUs (AMD EPYC, Intel Xeon).", "levels of the glass in our DFT code, once with HSE06 and twice with dielectric-dependent PBE0, 6 runs (110 atoms): 253 to 514 s each on 16 vCPUs (AMD EPYC, Intel Xeon).", "melt and quench of the insulator on the channel with PET-MAD, 10 runs (287 atoms): 592 to 1,613 s each on 16 vCPUs (AMD EPYC, Intel Xeon).", "r²SCAN relaxation of the stack in our DFT code, 10 runs (377 atoms): 356 to 778 s each on 16 vCPUs (AMD EPYC, Intel Xeon)."]}